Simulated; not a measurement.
{"formula": "Sc2Si2O7", "space_group": "C2/m", "property": "point defect", "of": {"defect": "Si on Sc's site"}, "method": {"name": "DD-RSH-CAM supercell at one k-point, with the atoms held where r²SCAN left them after a search in PBEsol, and corrected for its size", "program": "VASP 6.6.1, with our DFT code for the band gap and the permittivities, and pydefect 0.10.1 for the correction", "known_error": "This sort of defect wasn't checked systematically, but donors' levels deeper than 0.1 eV were 0.4 eV from measured ones on average, and anion vacancies' 0.2 eV."}, "notes": ["Charges from +1 to −1 were calculated, in a supercell of 88 atoms whose images lie 10.2 Å apart. There, at one mean-value k-point, away from Γ, VASP relaxed nine defect structures with PBEsol, and then, with r²SCAN, the best at each charge that the defect held. A relaxation stops, often at its first step in the second functional, once it is predicted to gain under 4 meV more in the first or 8 meV in the second, and that gain is counted. One that runs out of steps may have up to 50 meV left. The size correction (after Kumagai and Oba) uses a static permittivity of 8.6 to 11.3 by axis.", "Only the nearest neighbours are listed, so longer bonds may be left out.", "In our tests on nine oxides of Zn, Cd or main-group metals, DD-RSH-CAM's gap was always wider than the measured one, by 0.7 eV on average. So this gap may be too wide, and levels may lie nearer one edge or both than is given.", "The remaining notes are on the crystal's structure and ground state.", "The gap in r²SCAN is typically 20 to 30% too narrow, by our tests."], "caution": "Some of these results are doubtful; see the notes after them.", "values": {"host_band_gap_eV": 8.71, "stable_charges": null, "transition_levels": [{"charges": "+1/-1", "above_valence_band_eV": null, "below_conduction_band_eV": null}]}, "structure": {"cell": {"a": 6.514, "b": 8.5, "c": 4.688, "beta": 102.81}, "sites": [["Sc", "4g", 0, 0.3097, 0], ["Si", "4i", 0.2239, 0, 0.408], ["O", "2c", 0, 0, 0.5], ["O", "4i", 0.3939, 0, 0.7204], ["O", "8j", 0.2359, 0.1575, 0.2131]], "relaxed_in": "r²SCAN", "starting_structure": "a measured one from the Crystallography Open Database"}, "ground_state": {"method": "r²SCAN", "program": "our DFT code", "energy_above_hull_meV_per_atom": 0, "magnetic_order": "none"}, "notes_on_the_results": {"notes": ["VASP then ran DD-RSH-CAM on three of the defect's structures and on the perfect cell, with the atoms held. Those are the states that were stable in r²SCAN or might become so, and the hybrid hasn't tested any other charge. The valence-band top is the perfect cell's highest level, moved by r²SCAN's step from its k-point to the true top, and the gap of 8.7 eV is DD-RSH-CAM's by our DFT code. DD-RSH-CAM's share of exact exchange falls from 100% at short range to 30% at long range, which is the inverse of the crystal's electronic permittivity, and is half way between at 0.3 Å.", "The study in r²SCAN has these doubts. At a charge of −1, but for the move of the conduction-band bottom to HSE06's, electrons are bound hardly more deeply than in the perfect crystal, if at all, and may lie on the host. So that charge isn't counted. Whether a charge more negative than +1 is stable isn't known, since that turns on an energy that this method can't give. The hybrid ran only on its structures, so a level beside a charge of −1 isn't settled here either.", "As the Fermi level rises through the gap, the defect's charge seems to go from +1 to −1. (+1/−1) isn't settled, and came out 6.29 eV above the valence-band top and 2.42 eV below the conduction-band bottom. It takes more than one electron at once (negative U), and there the charge 0 lies 0.23 eV higher.", "Counting from the valence-band top, the study from r²SCAN's energies, in HSE06's gap of 6.4 eV, has (+1/−1) at 5.16 eV. That puts (+1/−1) 1.23 eV below HSE06's conduction-band bottom. Not all of that study's levels are settled.", "At a charge of +1, it has 6 O at 1.80 to 1.90 Å, where Sc had 6 O at 2.09 to 2.19 Å. At a charge of −1, it has 3 O at 1.86 to 1.92 Å, where Sc had 6 O at 2.09 to 2.19 Å (of which 3 O are now 2.35 to 3.11 Å away), and lies 0.4 Å off the site."]}, "run_times": {"this_property": ["Our DFT code, r²SCAN DFPT permittivity and Born charges with their ground state (11 atoms, 80 k-points, further k-points of its own for the field's response): 6 s on 16 vCPUs (AMD EPYC).", "Our DFT code, RPA@r²SCAN dielectric matrix at one q-point with its ground state (11 atoms, 5 k-points, 1,136 empty bands, 150 eV screening cutoff): 10 s on 16 vCPUs (AMD EPYC).", "Our DFT code, DD-RSH-CAM single point (11 atoms, 48 k-points): 16 s on 16 vCPUs (AMD EPYC).", "Our DFT code, DD-RSH-CAM's screened stand-in single point with band energies (11 atoms, 48 k-points, bands at 2 k-points): 38 s on 16 vCPUs (AMD EPYC).", "Our DFT code, r²SCAN single point (11 atoms, 80 k-points): 6 s on 4 vCPUs (AMD EPYC).", "Our DFT code, HSE06 single point with band energies (11 atoms, 48 k-points, bands at 2 k-points): 16 s on 16 vCPUs (AMD EPYC).", "Our DFT code, r²SCAN single point with band energies (11 atoms, 144 k-points, bands at 4 k-points): 8 s on 4 vCPUs (AMD EPYC).", "Our DFT code, r²SCAN DFPT Γ-point phonons, permittivity and Born charges with their ground state (11 atoms, 80 k-points, further k-points of its own for the field's response): 67 s on 16 vCPUs (Intel Xeon).", "pydefect, finite-size charge corrections, 10 runs: 2 to 3 s each on 4 vCPUs (AMD EPYC), summing to 25 s.", "Its runs, timed or not, include those on the perfect crystal, and the semilocal search for the defect's structures."]}}